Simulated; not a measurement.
{"formula": "Rb3Ce3ZrS8", "space_group": "R-3m", "property": "relaxed structure and formation energy", "method": {"name": "r²SCAN+rVV10", "program": "dft"}, "notes": ["A learned potential took the relaxation's first steps, and DFT finished it. No distortion of lower symmetry was looked for, except any that an order of spins or orbitals brings, so the crystal may be unstable against one.", "The hull is built from a list of measured and predicted phases of these elements, in the same method. Most of those were relaxed by a learned potential and then loosely by DFT, which in a few left the potential's cell as it was.", "In our tests the cohesive energies of 22 transition metals missed by 0.4 eV per atom on average, and a compound carries its elements' errors in proportion.", "A label such as S1 counts that element's sites, in the structure's order.", "The formation energy is relative to bcc Rb, fcc Ce, ω-Zr (lower in r²SCAN+rVV10 than its usual form) and orthorhombic S₈.", "Our list of phases has no other structure of this formula, so none was compared.", "r²SCAN leaves the 4f electron of trivalent Ce at the Fermi level, which can make an insulator a metal. A partly filled 4f shell has several states in r²SCAN, and a calculation can end in one that is up to 0.1 eV per atom above the lowest.", "Beside the open 4f shell of trivalent Ce, Eu or Yb, the gap in r²SCAN+rVV10 usually opens at the 4f levels, and was 4 to 8 times too narrow in our tests on five oxides.", "r²SCAN+rVV10 can choose the wrong magnetic order, or give one to a crystal that really has none.", "The moment on Ce is the spin alone, without the orbital moment, which opposes the spin and is usually larger."], "caution": "Some of these results are doubtful; see the notes after them.", "structure": {"cell": {"a": 8.234, "c": 23.144}, "sites": [["Rb", "9d", 0.5, 0, 0.5], ["Ce", "9e", 0.5, 0, 0], ["Zr", "3a", 0, 0, 0], ["S", "6c", 0, 0, 0.2667], ["S", "18h", 0.1529, 0.8471, 0.0622]], "relaxed_in": "r²SCAN+rVV10", "before_relaxation": {"source": "a calculated one from the Alexandria database", "space_group": "R-3m", "cell": {"a": 8.225, "c": 23.444}, "sites": [["Rb", "9d", 0.5, 0, 0.5], ["Ce", "9e", 0.5, 0, 0], ["Zr", "3a", 0, 0, 0], ["S", "6c", 0, 0, 0.2675], ["S", "18h", 0.1551, 0.8449, 0.0614]]}}, "values": {"formation_energy_eV_per_atom": -2.056, "energy_above_hull_meV_per_atom": 24, "cohesive_energy_eV_per_atom": 5.13, "band_gap_eV": 0.45, "gap_is_direct": true, "least_direct_gap_eV": 0.45, "density_g_per_cm3": 3.76, "volume_Å3_per_atom": 30.2, "magnetic_order": "ferrimagnetic", "kind_of_order_is_decided_in_this_method": false, "net_moment_μB_per_formula_unit": 1.0, "dimensions_of_bonding": 3, "is_polar": false, "nearest_neighbours_Å": {"Zr–S": 2.61, "Ce–S": 2.83, "Rb–S": 3.32}, "neighbours": {"Rb": "6 S (2 at 3.32 and 4 at 3.33 Å)", "Ce": "6 S (2 at 2.83 and 4 at 2.87 Å) [CeS₆ octahedron, angles 78 to 102°]", "Zr": "6 S at 2.61 Å [ZrS₆ octahedron]", "S1": "3 Ce at 2.83 Å and 3 Rb at 3.32 Å", "S2": "1 Zr at 2.61 Å, 2 Ce at 2.87 Å and 2 Rb at 3.33 Å"}, "lowest_mixture_of_other_formulas": [{"formula": "RbCeS2", "space_group": "R-3m", "share_of_atoms": 0.533, "formation_energy_eV_per_atom": -2.128, "structure_is_from": "the Materials Project"}, {"formula": "Ce2ZrS5", "space_group": "Pnma", "share_of_atoms": 0.267, "formation_energy_eV_per_atom": -2.246, "structure_is_from": "the Materials Project"}, {"formula": "Rb2ZrS3", "space_group": "C2/c", "share_of_atoms": 0.2, "formation_energy_eV_per_atom": -1.735, "structure_is_from": "Alexandria"}], "energy_above_that_mixture_meV_per_atom": 24}, "notes_on_the_results": {"notes": ["Through its 6 S, Ce shares edges with 4 Ce and 2 Zr. Through its 6 S, Zr shares edges with 6 Ce. That count leaves out Rb.", "The magnetic order is undecided, since the states that were compared may fill their orbitals differently.", "The band gap is direct, at Γ. Both edges of the gap belong to the majority spin."], "on_the_method": {"known_error": "On compounds with a large volume per atom in our tests, it missed measured formation enthalpies by 0.06 eV per atom and volumes by 1.7% on average. Its competing phases and elements may have used any of our builds. Put on one zero, their energies agreed within 0.13 meV per atom in nine of ten, but about one magnetic run in fifty ended in another state."}}, "run_times": {"relaxation_and_ground_state": ["The learned potential PET-MAD, first guess at the structure, which DFT may not use (15 atoms): 9 s on 4 vCPUs (Intel Xeon).", "r²SCAN+rVV10 single point, 2 runs (15 atoms, spin-polarised): 1.8 min (50 k-points, light settings) and 2.6 min (25 k-points) on 4 vCPUs (AMD EPYC).", "r²SCAN+rVV10 single point, 9 runs (spin-polarised): from 49 s (15 atoms, 108 k-points) to 40 min (30 atoms, 54 k-points) on 16 vCPUs, summing to 95 min.", "r²SCAN+rVV10 relaxation (15 atoms, 50 k-points, spin-polarised, 5 steps): 4.7 min on 16 vCPUs (Intel Xeon).", "r²SCAN+rVV10 single point (15 atoms, 50 k-points, light settings): 7 s on 4 vCPUs (AMD EPYC).", "r²SCAN+rVV10 single point with band energies, 2 runs (15 atoms, 108 k-points, spin-polarised): 84 s (bands at 10 k-points) and 3.3 min (bands at 113 k-points) on 16 vCPUs.", "Together these used 28 vCPU-hours."]}}